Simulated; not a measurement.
{"formula": "ZnMoO4", "space_group": "P-1", "property": "the electronic and static permittivities, Born charges and optical vibrations at Γ", "method": {"name": "the dielectric response, starting from the crystal as relaxed in PBE0", "program": "our DFT code", "run_in": "PBE0", "as_run": ["Our DFT code calculated the response to a field and the vibrations at Γ by perturbation theory in PBE0, for the relaxed crystal. The force constants come from a coarser k-mesh than usual, and are corrected by the change that r²SCAN shows between the two."], "by_quantity": ["birefringence: PBE0, of the electrons alone, at long wavelengths; in size", "refractive index: PBE0, of the electrons alone, at long wavelengths"], "in_general": "Perturbation theory gives the electronic permittivity and, except in most magnets, the Born charges. Where it can't take the ground state's functional, another stands in. Harmonic vibrations give the ions' part. Against measurements, r²SCAN's electronic permittivity was typically 5% off (HSE06's 2%), at worst 31% high or 66% low, and the top frequency 3%. Across 120 crystals, r²SCAN's static permittivity was typically 4% off below 20, and 21% above. Our DFT code gives the electrons' response and force constants. A repeat uses VASP. Our own scripts take slopes where runs give only forces or Berry phases, impose symmetry and sum rules, find the modes, and apply Gonze and Lee's formulas."}, "notes": ["Our DFT code calculated the response to a field and the vibrations at Γ by perturbation theory in PBE0, for the relaxed crystal. The force constants come from a coarser k-mesh than usual, and are corrected by the change that r²SCAN shows between the two."], "values": {"electronic_permittivity": 3.25, "static_permittivity": 9.1, "refractive_index": 1.801, "birefringence": 0.053, "lowest_optical_vibration_at_Γ_in_cm⁻¹": 49, "highest_vibration_at_Γ_without_the_longitudinal_shift_in_cm⁻¹": 1032, "highest_vibration_at_Γ_with_the_longitudinal_shift_in_cm⁻¹": 1040}, "structure": {"cell": {"a": 6.981, "b": 8.386, "c": 9.779, "alpha": 97.21, "beta": 106.67, "gamma": 101.93}, "sites": [["Zn", "2i", 0.0321, 0.116, 0.2869], ["Zn", "2i", 0.2518, 0.6934, 0.9101], ["Zn", "2i", 0.4665, 0.2999, 0.5152], ["Mo", "2i", 0.0206, 0.2917, 0.625], ["Mo", "2i", 0.3011, 0.3987, 0.1611], ["Mo", "2i", 0.4957, 0.0135, 0.2437], ["O", "2i", 0.0207, 0.1217, 0.7127], ["O", "2i", 0.0519, 0.2698, 0.1448], ["O", "2i", 0.1419, 0.2672, 0.4867], ["O", "2i", 0.1462, 0.4753, 0.751], ["O", "2i", 0.2337, 0.7081, 0.4603], ["O", "2i", 0.2562, 0.5574, 0.0708], ["O", "2i", 0.2663, 0.8678, 0.7658], ["O", "2i", 0.3414, 0.9031, 0.0746], ["O", "2i", 0.3544, 0.1399, 0.3181], ["O", "2i", 0.4436, 0.2919, 0.0821], ["O", "2i", 0.4427, 0.4834, 0.3474], ["O", "2i", 0.4485, 0.1268, 0.6461]], "relaxed_in": "PBE0", "starting_structure": "a measured one from the Crystallography Open Database"}, "notes_on_the_results": {"notes": ["Electronic permittivity ε∞, with the ions held: principal values of 3.14, 3.26 and 3.33, with a mean of 3.25. Well below the gap and above the vibrations, the mean gives a refractive index of 1.801, and the birefringence is 0.053.", "Born charges in e, as means over directions, with their range over an element's sites: Zn +2.64 to +3.14, Mo +3.97 to +4.34, O −2.07 to −1.53.", "Static permittivity, with the ions free and the cell held: principal values of 7.59, 9.70 and 9.92, with a mean of 9.07. Of the 5.83 that the ions add to the mean, 0.72 comes from the vibration at 179 cm⁻¹ (kinetic energy 50% O and 42% Zn), 0.60 from that at 138 cm⁻¹ (50% Zn, 33% O and 17% Mo) and 0.47 from that at 156 cm⁻¹ (48% O and 48% Zn). The lowest vibration that adds 0.1 or more is at 65 cm⁻¹ (42% Mo, 35% O and 22% Zn), and adds 0.34. The polar vibrations' mean frequency, weighted by what each adds and taken over inverse squares, is 150 cm⁻¹.", "Optical vibrations at Γ, without the longitudinal shift, run from 49 to 1032 cm⁻¹, and number 105. The lowest one's kinetic energy is 43% Mo, 31% O and 26% Zn, and the highest one's 90% O and 10% Mo. With the field that a long polar wave brings, the highest frequency in any direction is 1040 cm⁻¹."]}, "run_times": {"this_calculation": ["Our DFT code, PBE0 DFPT Γ-point phonons with their ground state (36 atoms, 12 k-points): 3.6 h on 32 vCPUs (Intel Xeon).", "Our DFT code, r²SCAN DFPT Γ-point phonons with their ground state, 2 runs (36 atoms): 72 s (12 k-points) and 2.8 min (24 k-points) on 16 vCPUs (AMD EPYC).", "Our DFT code, PBE0 single point (36 atoms, 8 k-points): 41 s on 16 vCPUs (Intel Xeon).", "Our DFT code, PBE0 DFPT permittivity and Born charges with their ground state (36 atoms, 8 k-points): 8.4 min on 32 vCPUs (AMD EPYC).", "Together these used 121 vCPU-hours."]}}